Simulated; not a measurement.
{"formula": "V5Rh4Pd", "space_group": "P4/mmm", "property": "Bader charges", "method": {"name": "r²SCAN, with Bader's analysis of the density", "program": "our DFT code", "known_error": "In our tests on over 100 crystals, our DFT code's and VASP's mean charges of an element differed by 0.01 e in the median, and by about 0.3 e at most, in perchlorates, where our DFT code's match a calculation with all the electrons."}, "notes": ["A Bader charge is not an oxidation state: in a salt it's usually smaller, and in an alloy it also counts how the atoms share the space.", "Our own script averages the atoms' charges, and gives any maximum of the density on a bond between two like atoms of a non-metal or metalloid to those atoms.", "Electrons between the atoms, as in an electride, count as an atom's unless the density has a maximum there.", "The remaining notes are on the crystal's structure and ground state.", "r²SCAN can give a metal moments that are too large, or that the real one lacks, and can choose the wrong order."], "structure": {"cell": {"a": 2.717, "c": 18.395}, "sites": [["V", "1a", 0, 0, 0], ["V", "2g", 0, 0, 0.1975], ["V", "2g", 0, 0, 0.3943], ["Rh", "2h", 0.5, 0.5, 0.0982], ["Rh", "2h", 0.5, 0.5, 0.2953], ["Pd", "1d", 0.5, 0.5, 0.5]], "relaxed_in": "r²SCAN", "starting_structure": "a calculated one from the Alexandria database"}, "values": {"mean_charges_e": {"V": 1.02, "Rh": -1.04, "Pd": -0.93}, "mean_basin_volumes_Å3": {"V": 10.1, "Rh": 17.0, "Pd": 17.6}}, "ground_state": {"method": "r²SCAN", "program": "our DFT code", "energy_above_hull_meV_per_atom": 50, "magnetic_order": "antiferromagnetic"}, "run_times": {"this_property": ["Our DFT code, r²SCAN single point with Bader charges (20 atoms, 392 k-points, spin-polarised): 95 s on 16 vCPUs (AMD EPYC)."]}}